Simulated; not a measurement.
{"formula": "SnTa3S6", "space_group": "P6_3/mcm", "property": "Seebeck coefficient against doping and temperature", "of": {"carriers": "electrons"}, "method": {"name": "Boltzmann equation at a constant relaxation time, on r²SCAN's bands with spin–orbit coupling", "program": "The DFT code and BoltzTraP2 26.3.1", "known_error": "In our tests on six undoped semimetals at 300 K, it had the wrong sign in four, and missed the measured coefficients by 9 to 177 μV/K. In later tests with the DFT code on ScAs and WSi₂, whose bands overlap by over 1 eV, it had the right signs, and missed their small coefficients by up to 7 μV/K. Our only test on a doped crystal whose bands overlap by over 0.1 eV in r²SCAN was Cu₃SbSe₄, which is really a semiconductor, and there it missed measured coefficients by up to 340 μV/K. Our checks add no k-points between the lines that a note describes, so a value can occasionally be off by several times what they show, above all where many bands cross near an edge, as in a supercell."}, "notes": ["Each mass is that of one parabolic band with as many electrons and the same conductivity or Seebeck coefficient. Those are of the electrons alone, and count the undoped crystal's own among them. The Seebeck mass is null where no such band was found.", "While one sign of carrier conducts, the coefficient depends on how the relaxation time changes with energy, and not on its length. The second set of values has scattering in proportion to the density of states, which in doped crystals missed measurements by more, nearly always falling short, and sometimes had the wrong sign. Among undoped semimetals it had the measured sign in CoSi, NbP, NbAs, TaAs and ScAs, but on r²SCAN's bands not in Fe₂VAl.", "Doping only moves the Fermi level in the static crystal's bands, which is crude at 10²¹ per cm³. Phonon drag and polarons are left out, and whether the crystal can be so doped or so heated isn't calculated."], "caution": "Some of these results are doubtful; see the notes after them.", "values": {"net_doping_per_cm3": [1e+18, 1e+19, 1e+20, 1e+21], "seebeck_coefficient_microvolt_per_K": {"300 K": [12, 12, 12, 15], "600 K": [23, 23, 23, 28], "900 K": [32, 32, 33, 40]}, "seebeck_coefficient_with_scattering_by_density_of_states_microvolt_per_K": {"300 K": [-1, -1, -1, -3], "600 K": [-5, -5, -5, -3], "900 K": [-8, -8, -7, -3]}, "seebeck_coefficient_by_axis_microvolt_per_K": {"a": {"300 K": [12, 12, 12, 14], "600 K": [23, 23, 23, 28], "900 K": [32, 32, 33, 40]}, "c": {"300 K": [8, 8, 9, 17], "600 K": [20, 20, 21, 29], "900 K": [37, 37, 37, 42]}}, "conductivity_over_relaxation_time_1e18_per_ohm_m_s": {"300 K": [110, 110, 110, 92], "600 K": [110, 110, 110, 91], "900 K": [100, 100, 100, 89]}, "conductivity_over_relaxation_time_by_axis_1e18_per_ohm_m_s": {"a": {"300 K": [160, 160, 160, 140], "600 K": [160, 160, 160, 130], "900 K": [150, 150, 150, 130]}, "c": {"300 K": [6.1, 6.1, 6.1, 5.2], "600 K": [6.0, 6.0, 5.9, 5.1], "900 K": [5.8, 5.8, 5.8, 5.0]}}, "undoped_seebeck_coefficient_microvolt_per_K": {"300 K": 12, "600 K": 23, "900 K": 32}, "undoped_seebeck_coefficient_with_scattering_by_density_of_states_microvolt_per_K": {"300 K": -1, "600 K": -5, "900 K": -8}, "undoped_seebeck_coefficient_by_axis_microvolt_per_K": {"a": {"300 K": 12, "600 K": 23, "900 K": 32}, "c": {"300 K": 8, "600 K": 20, "900 K": 37}}, "undoped_conductivity_over_relaxation_time_1e18_per_ohm_m_s": {"300 K": 110, "600 K": 110, "900 K": 100}, "undoped_conductivity_over_relaxation_time_by_axis_1e18_per_ohm_m_s": {"a": {"300 K": 160, "600 K": 160, "900 K": 150}, "c": {"300 K": 6.1, "600 K": 6.0, "900 K": 5.8}}, "undoped_carriers_of_each_sign_per_cm3": {"300 K": 2.9e+21, "600 K": 2.9e+21, "900 K": 2.9e+21}, "fermi_level_above_the_conduction_band_bottom_eV": {"300 K": [0.78, 0.78, 0.79, 0.87], "600 K": [0.79, 0.79, 0.79, 0.88], "900 K": [0.8, 0.8, 0.8, 0.89]}, "conductivity_mass_in_electron_masses": {"300 K": [2.5, 2.5, 2.6, 3.1], "600 K": [2.6, 2.6, 2.6, 3.1], "900 K": [2.7, 2.7, 2.7, 3.2]}, "seebeck_mass_in_electron_masses": {"300 K": [null, null, null, null], "600 K": [null, null, null, null], "900 K": [null, null, null, null]}, "overlap_of_these_bands_eV": 1.62}, "structure": {"cell": {"a": 5.791, "c": 14.584}, "sites": [["Sn", "2b", 0, 0, 0], ["Ta", "2a", 0, 0, 0.25], ["Ta", "4c", "1/3", "2/3", 0.25], ["S", "12k", 0.3351, 0, 0.1436]], "relaxed_in": "r²SCAN", "starting_structure": "a calculated one from the Materials Project"}, "ground_state": {"method": "r²SCAN", "program": "dft", "energy_above_hull_meV_per_atom": 0, "magnetic_order": "none"}, "notes_on_the_results": {"notes": ["The undoped crystal's own electrons and holes change the coefficient by 10 μV/K or more up to 10²¹ per cm³ at 300 K, up to 10²¹ at 600 K and up to 10²¹ at 900 K, and the second set's often at heavier doping and lower temperature too. Those values, of which some even have their sign reversed, hang on the overlap, and on giving electrons and holes the same relaxation time. r²SCAN can close a real gap. HSE06 gives these bands no gap.", "The bands have an overlap of 1.62 eV, against an overlap of 1.63 eV without spin–orbit coupling. A narrow gap or an overlap can change much with the method, and these results with it.", "The sums count the calculated bands' states within 1.2 eV of the band edges, with BoltzTraP2's limit on the Fermi function's argument (fd._FD_XMAX) set to 60. For the second set, our script finds the mean squared velocity at each energy in bins of 0.005 meV, on up to eight randomly shifted k-meshes.", "BoltzTraP2 interpolated the bands from 687 k-points that symmetry leaves distinct, and misses further points in and around the overlap by about 1 meV. The crystal's lattice planes lie up to 14.6 Å apart, so each k-point near a band edge was put on a line of 12 across the zone, at right angles to those planes. As a check, the sums were repeated with lines of half as many, and with a Fourier series that is smoother from one line to the next, and on a coarser mesh of the interpolated bands, each time with other random shifts. That changes the given tables of Seebeck coefficients and conductivities by 4% or less, with a coefficient's size taken as at least 86 μV/K and at most 500.", "If the real crystal has a gap, even HSE06 may leave it too narrow or closed, since the structure was relaxed without one, which can move the bonds that set it.", "The undoped values hang on the overlap, and the coefficient above all on the assumption that electrons and holes have the same relaxation time. At 300, 600 and 900 K the two sets disagree even in its sign, so the bands alone don't settle it.", "The values without an axis are for grains of all orientations side by side. It can conduct under 5% as well along c as it does at best, so the coefficient there is of little use, and a few carriers of the other sign can set it.", "No doping that was calculated gives the coefficient the carriers' own sign, so they have no power factor."]}, "run_times": {"this_property": ["r²SCAN+SOC single point with band energies, 5 runs (20 atoms, 147 k-points): from 24 s (bands at 16 k-points) to 84 s (bands at 124 k-points) on 16 vCPUs (AMD EPYC), summing to 4.6 min.", "r²SCAN+SOC single point with band energies, 2 runs (20 atoms, 147 k-points, bands at 158 k-points): 1.7 to 9.1 min each on 16 vCPUs (Intel Xeon).", "BoltzTraP2, band interpolation and Boltzmann transport, 4 runs (20 atoms, 13 bands): from 28 s to 45 s (both of those: 687 irreducible k-points) on 4 vCPUs (AMD EPYC), summing to 2.6 min.", "Together these used 4.3 vCPU-hours."]}}